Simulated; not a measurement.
{"formula": "Ca3Co7B2", "space_group": "R-3m", "property": "core-level shift in X-ray photoemission", "of": {"line": "Co 2p", "reference": "CoTe₂, in space group 164"}, "method": {"name": "r²SCAN without spin–orbit coupling, with a core electron lifted to the Fermi level on one atom in a supercell of 96 atoms, and the valence electrons relaxed (ΔSCF). Our own script subtracts the reference crystal's result", "program": "VASP 6.6.1", "known_error": "Our only tests on magnets were ten lines of Fe, Co, Ni, NiO, Co₃Sn₂S₂, CuBi₂O₄ and VN (to which r²SCAN gives moments), of which divalent Cu's lay 1.5 eV below the measured one, and the others from 0.7 below to 0.4 above, while in ionic oxides without moments most lines were about 1 eV too high."}, "notes": ["The sites of Co are numbered as the structure lists them, and a value without a site is the mean over its atoms.", "A positive shift is a higher binding energy than the reference's. The initial-state part is from the level's depth in the ground state, and the screening part is positive where the hole is screened less well than in the reference. Satellites, vibrations and surfaces are left out.", "The level's depth is from the crystal's own cell, and the screening part from two runs of the supercell with the same settings, with the hole and without. There the hole's atom is a species of its own, and the others may have softer PAW files.", "The reference was calculated at its structure as relaxed in r²SCAN+rVV10.", "The remaining notes are on the crystal's structure and ground state.", "r²SCAN puts the magnetic metals Cr, Fe and Co too low in energy beside many of their compounds, so one that has been made can seem unstable, most of all where that element is among its competing phases.", "r²SCAN can give a metal moments that are too large, or that the real one lacks, and can choose the wrong order."], "values": {"binding_energy_from_the_fermi_level_eV": 778.07, "binding_energy_shift_eV": 0.01, "initial_state_part_eV": 0.69, "screening_part_eV": -0.68, "binding_energy_from_the_fermi_level_by_site_eV": {"Co1": 778.19, "Co2": 778.05}, "binding_energy_shift_by_site_eV": {"Co1": 0.13, "Co2": -0.01}, "initial_state_part_by_site_eV": {"Co1": 0.95, "Co2": 0.64}, "screening_part_by_site_eV": {"Co1": -0.82, "Co2": -0.65}, "counted_from": "the Fermi level", "reference_counted_from": "the Fermi level"}, "structure": {"cell": {"a": 5.196, "c": 20.895}, "sites": [["Ca", "3a", 0, 0, 0], ["Ca", "6c", 0, 0, 0.1462], ["Co", "3b", 0, 0, 0.5], ["Co", "18h", 0.1607, 0.8393, 0.4002], ["B", "6c", 0, 0, 0.3292]], "relaxed_in": "r²SCAN", "starting_structure": "a calculated one from the Alexandria database"}, "ground_state": {"method": "r²SCAN", "program": "our DFT code", "energy_above_hull_meV_per_atom": 150, "magnetic_order": "antiferromagnetic"}, "notes_on_the_results": {"notes": ["The spins were started in the crystal's antiferromagnetic order. The reference, CoTe₂, is calculated with no moments allowed, so any shift includes what the moments themselves do. The calculated moment on Co, if it is real, would split the line into a multiplet. That is left out, since the level is averaged over both spins, so a spectrum's tallest peak may lie elsewhere. The hole changes its atom's valence moment from 1.9 to 0.6 μB at Co1 and from 1.5 to 0.2 μB at Co2. A real line then has satellites, and this is the energy of its best screened part."]}, "run_times": {"this_property": ["VASP, r²SCAN ground state with its core levels, 2 runs: 1.9 min (3 atoms, 3,600 k-points) and 43 min (24 atoms, 392 k-points, spin-polarised) on 16 vCPUs (AMD EPYC).", "VASP, r²SCAN ΔSCF core-level binding energy from a ground state and a core-hole run, 3 runs (25 k-points): from 18 min (54 atoms) to 3.0 h (96 atoms, spin-polarised) on 16 vCPUs, summing to 5.1 h.", "Together these used 94 vCPU-hours.", "Its runs, timed or not, include those on its reference."]}}